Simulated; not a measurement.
{"formula": "As2Te3", "space_group": "C2/m", "property": "a dopant's or impurity's charge states, levels and formation energy", "of": {"defect": "B on Te's site", "site": ["Te", "4i", 0.1283, 0, 0.9679]}, "series": ["Guests on Te's site in As2Te3 (C2/m)", "B on Te's site in different crystals"], "results": {"r²SCAN+rVV10": {"method": {"name": "r²SCAN+rVV10 supercell at one k-point, searched from several starting structures in PBEsol, corrected for its size, and set against HSE06's band edges", "program": "VASP 6.6.1 for the supercells and the alignment of the band edges, and our DFT code for the host's permittivities, gap in HSE06 and competing phases, with our own scripts for the search, the relaxations and the size correction", "known_error": "As it's run here, against 16 measured levels of s and p elements on a site (12 in Si or Ge), this method was 0.09 eV off on average, or 7% of the gap (34% at worst), where guessing mid-gap is 31% off. That passed our mark. It gave no value for 2 more. For impurities of all sorts it missed our pass mark in Ge, since it lacked over a fifth of the levels and it often mistook the change from one guest to another: 29 levels were 24% of the gap off on average, and mostly too high. The tests of the method as it's run here weren't blind: the calculation, and our rules for which values count, were refined after results on those cases had been seen, though nothing was fitted to them. Formation energies were checked only for 8 interstitial 3d metals in Si, and were 0.43 eV (16%) from measured ones on average, and mostly too low.", "formation_energies": "They are VASP's, and aren't shifted to our DFT code's, since no repeat in that code gave one. Only one of the host's elements is set by our DFT code's formation energy of the host. VASP's PAW files here are lighter, and on 247 binary compounds such files' formation energies differed from our DFT code's by 2% on average, but by up to 0.6 eV an ion in oxides."}, "values": {"stable_charges": null, "transition_levels": null, "formation_energy_with_fermi_level_at_valence_band_top_eV": null, "formation_energy_with_fermi_level_in_mid_gap_eV": null}}, "HSE06": {"method": {"name": "HSE06 supercell at one k-point, with the atoms relaxed from where r²SCAN+rVV10 left them after a search in PBEsol, and also from where the other hybrid did, and corrected for its size", "program": "Our DFT code, after the semilocal runs in VASP 6.6.1, with our own scripts for the search, the relaxations and the size correction", "known_error": "As it's run here, against 18 measured levels of s and p elements on a site (13 in Si or Ge), this method was 0.08 eV off on average, or 9% of the gap (36% at worst), and mostly too high, where guessing mid-gap is 32% off. That passed our mark. For impurities of all sorts it missed our pass mark in Ge, since it lacked over a fifth of the levels and it often mistook the change from one guest to another: 30 levels were 24% of the gap off on average, and mostly too high. The tests of the method as it's run here weren't blind: the calculation, and our rules for which values count, were refined after results on those cases had been seen, though nothing was fitted to them."}, "values": {"stable_charges": null, "transition_levels": null}}, "DD-RSH-CAM": {"method": {"name": "DD-RSH-CAM supercell at one k-point, with the atoms relaxed from where r²SCAN+rVV10 left them after a search in PBEsol, and also from where the other hybrid did, and corrected for its size", "program": "Our DFT code, after the semilocal runs in VASP 6.6.1, with our own scripts for the search, the relaxations and the size correction", "known_error": "As it's run here, against 16 measured levels of s and p elements on a site (13 in Si or Ge), this method was 0.10 eV off on average, or 10% of the gap (42% at worst), and mostly too high, where guessing mid-gap is 31% off. That passed our mark. It gave no value for 2 more. For impurities of all sorts it missed our pass mark in Ge, since it lacked over a fifth of the levels and it often mistook the change from one guest to another: 30 levels were 23% of the gap off on average, and mostly too high. The tests of the method as it's run here weren't blind: the calculation, and our rules for which values count, were refined after results on those cases had been seen, though nothing was fitted to them."}, "values": {"stable_charges": null, "transition_levels": null}}}, "explaining_quantities": {"about": "These are for the first supercell, and the charges that came out stable, except those whose energy is only an estimate. Each functional relaxes from the last one's structure, and stops once it's predicted to gain under 8 meV more (16 in r²SCAN, after its first step), so distances may be a few hundredths of an Å off its own minimum, or still the last one's. One k-point can split bonds that should be equal, by as much as 6% for a soft centre in a narrow gap, and so a splitting of that size doesn't show a real distortion. A guest's move off its site may be false too. Orbitals are Kohn–Sham ones at the supercell's one k-point, which misses the band edges, and count from that functional's own valence-band top with no correction for the cell's charge, so they aren't transition levels. The nearest atoms needn't all be bonded.", "host_band_edges_on_r²SCAN+rVV10's_structure_with_the_mean_potentials_aligned": {"r²SCAN+rVV10": {"valence_band_top_eV": 0.0, "conduction_band_bottom_eV": 0.52}, "HSE06": {"valence_band_top_eV": -0.15, "conduction_band_bottom_eV": 0.61}}, "r²SCAN+rVV10": {"moments_and_shares": "within VASP's atomic spheres", "nearest_atoms_of_the_replaced_atom_Å": {"As": [2.73, 2.84, 2.84]}, "by_charge": {"+3": {"is_settled": false, "nearest_atoms_Å": {"As": [2.08], "Te": [2.23, 2.31]}, "guest_off_its_site_Å": 2.63, "largest_move_of_a_host_atom_Å": 1.2, "the_cell's_moment_μB": 0, "highest_filled_orbital": {"eV": -0.16, "percent_on_the_guest": 0}, "lowest_empty_orbital": {"eV": 0.58, "percent_on_the_guest": 3}}, "+1": {"is_settled": false, "nearest_atoms_Å": {"As": [2.07], "Te": [2.25, 2.32]}, "guest_off_its_site_Å": 2.49, "largest_move_of_a_host_atom_Å": 1.41, "the_cell's_moment_μB": 0, "highest_filled_orbital": {"eV": 0.23, "percent_on_the_guest": 2}, "lowest_empty_orbital": {"percent_on_the_guest": 1}}}}, "HSE06": {"moments_and_shares": "Hirshfeld's and Voronoi's, in our DFT code", "nearest_atoms_of_the_replaced_atom_Å": {"As": [2.7, 2.82, 2.82]}, "by_charge": {"+3": {"is_settled": false, "nearest_atoms_Å": {"As": [2.07], "Te": [2.22, 2.28]}, "guest_off_its_site_Å": 2.65, "largest_move_of_a_host_atom_Å": 1.21, "the_cell's_moment_μB": 0, "highest_filled_orbital": {"eV": -0.2, "percent_on_the_guest": 1}, "lowest_empty_orbital": {"eV": 0.92, "percent_on_the_guest": 3}}, "+1": {"is_settled": false, "nearest_atoms_Å": {"As": [2.06], "Te": [2.23, 2.31]}, "guest_off_its_site_Å": 2.58, "largest_move_of_a_host_atom_Å": 1.39, "the_cell's_moment_μB": 0, "highest_filled_orbital": {"eV": 0.13, "percent_on_the_guest": 1}, "lowest_empty_orbital": {"eV": 0.9, "percent_on_the_guest": 2}}}}, "DD-RSH-CAM": {"moments_and_shares": "Hirshfeld's and Voronoi's, in our DFT code", "nearest_atoms_of_the_replaced_atom_Å": {"As": [2.72, 2.83, 2.83]}, "by_charge": {"+3": {"is_settled": false, "nearest_atoms_Å": {"As": [2.08], "Te": [2.23, 2.3]}, "guest_off_its_site_Å": 2.64, "largest_move_of_a_host_atom_Å": 1.2, "the_cell's_moment_μB": 0, "highest_filled_orbital": {"eV": -0.19, "percent_on_the_guest": 1}, "lowest_empty_orbital": {"eV": 0.73, "percent_on_the_guest": 3}}, "+1": {"is_settled": false, "nearest_atoms_Å": {"As": [2.06], "Te": [2.24, 2.32]}, "guest_off_its_site_Å": 2.52, "largest_move_of_a_host_atom_Å": 1.41, "the_cell's_moment_μB": 0, "highest_filled_orbital": {"eV": 0.21, "percent_on_the_guest": 2}, "lowest_empty_orbital": {"eV": 0.73, "percent_on_the_guest": 2}}}}}, "structure": {"host": {"relaxed_in": "r²SCAN+rVV10", "relaxed_by": "our DFT code", "cell": {"a": 14.613, "b": 4.022, "c": 9.989, "beta": 94.73}, "sites": [["As", "4i", 0.1175, 0, 0.4386], ["As", "4i", 0.2951, 0, 0.8586], ["Te", "4i", 0.1283, 0, 0.9679], ["Te", "4i", 0.2785, 0, 0.3361], ["Te", "4i", 0.4653, 0, 0.7121]], "starting_structure": "a measured one from the Crystallography Open Database"}, "defect_in_r²SCAN+rVV10": {"supercell_vectors_Å": [[-0.856, 0.0, 9.952], [7.307, -10.054, 0.024], [7.307, 10.054, 0.024]], "the_16_nearest_atoms_from_the_guest_by_charge_Å": {"+3, not settled": [["As", -0.41, -0.28, 1.97], ["As", 0.57, -1.58, -1.23], ["Te", -0.99, 1.83, -0.82], ["Te", 2.31, -0.08, 0.04], ["As", 1.55, 2.07, -1.83], ["Te", 0.6, -0.2, -3.53], ["Te", 0.42, 1.81, 3.43], ["Te", -2.89, -0.16, 2.67], ["Te", 0.92, -2.31, 3.1], ["As", -0.17, 3.89, 1.04], ["Te", -3.14, -0.32, -2.94], ["Te", 2.4, 3.87, 0.11], ["As", 0.1, -4.64, 1.16], ["As", -2.19, 2.02, 4.05], ["Te", 2.49, -4.39, -0.01], ["Te", -4.87, 1.56, 0.02]], "+1, not settled": [["As", -0.39, -0.24, 1.98], ["As", 0.49, -1.51, -1.32], ["Te", -0.88, 1.92, -0.78], ["Te", 2.32, -0.17, -0.01], ["As", 1.7, 2.11, -1.73], ["Te", 0.66, -0.06, -3.61], ["Te", 0.93, -2.28, 3.1], ["Te", 0.53, 2.04, 3.37], ["Te", -2.83, -0.36, 2.78], ["As", -0.04, 3.94, 1.09], ["Te", -2.91, -0.26, -2.9], ["Te", 2.58, 3.9, 0.18], ["As", 0.23, -4.57, 1.1], ["As", -1.97, 2.19, 3.98], ["Te", -4.68, 1.68, 0.0], ["Te", 2.63, -4.27, -0.03]]}}}, "notes": {"on all the methods": ["Charges from +3 to −3 were calculated, in a supercell of 50 atoms whose images lie 10.0 Å apart. There, at one mean-value k-point, away from Γ, VASP relaxed 116 defect structures with PBEsol, and then, with r²SCAN+rVV10, the best at each charge that the defect held. A relaxation stops, often at its first step in the second functional, once it is predicted to gain under 4 meV more in the first or 8 meV in the second (16 after its first step), and that gain is counted. One that runs out of steps may have up to 50 meV left. The size correction (after Kumagai and Oba) uses a static permittivity of 21 to 140 by axis. Each of three sites of Te had its own search through the charges. The numbers here are for the site Te1, on which the defect costs least in PBEsol at a charge of −3.", "At a charge of +3, +1, 0 and −1 at least one starting structure didn't settle, or moved atoms too far out for this cell, and is left out. No sure result came of the search for a distortion that traps an electron at a charge of +1, so a lower state at a charge of 0 may have been missed.", "The levels on the other sites are only for information, and are from r²SCAN+rVV10's energies, counted from HSE06's valence-band top. On Te3 it costs 0.18 eV less in mid-gap, and has (+1/0) not settled, though that isn't settled. On Te2 it costs 0.49 eV less in mid-gap, and has (+3/+1) at 0.32 eV; (+1/−1) at 0.67 eV, though that isn't settled. On Te3 the levels aren't settled, since at a charge of 0, −1 and −3 a rearrangement reached the far half of the cell. Started from the same rearrangement, the perfect supercell gains nothing that matters in PBEsol, so the rearrangement is the defect's own, and reaches too far for this cell. On Te2 the levels aren't settled, since at a charge of −1 and −3 a rearrangement reached the far half of the cell. Started from the same rearrangement, the perfect supercell gains nothing that matters in PBEsol, so the rearrangement is the defect's own, and reaches too far for this cell. So a lower state on another site may have been missed.", "No charge more positive than +3 was calculated, though it may reach one, so a level may be missing, and the formation energy too high.", "At a charge of +1 and +3 it has moved so far that it is really an interstitial beside a vacancy.", "Only the nearest neighbours are listed, so longer bonds may be left out.", "An element's sites are numbered in the order in which the structure lists them.", "Every value leaves out spin–orbit coupling, which in r²SCAN+rVV10 narrows the host's gap by 0.14 eV (26%).", "The host was relaxed with its symmetry kept. On a coarser k-mesh that both codes took, VASP's gap with the supercell's PAW files differs from our DFT code's in HSE06 by −0.042 eV (−5.5%), and in DD-RSH-CAM by −0.019 eV (−3.1%). The conduction-band bottom is set by our DFT code's gap, so depths below it from VASP's cells would change by as much against VASP's own.", "DD-RSH-CAM's share of exact exchange comes from the electronic permittivity in r²SCAN, and wasn't made self-consistent. Fitted to the screening in the random-phase approximation on r²SCAN's bands, its inverse range is 1.20 Å⁻¹.", "The search can miss a lower structure. In the quickest 59 settled defects of a random sample, twelve further random starting structures at each charge that they held lowered the least energy at some Fermi level by over 0.1 eV in 8, in r²SCAN's first supercell, and by up to 1.3 eV (26% of that gap). This record's search had no such random structures.", "These energies are the first supercell's alone, at one k-point. ", "To scale any error here, 0.1 eV is 13% of this crystal's gap in HSE06. The tests and other runs of ours that the methods' notes cite mostly used earlier builds of the programs."], "on r²SCAN+rVV10": ["The band edges are HSE06's, by our DFT code, 0.8 eV apart, with the top placed by VASP. Aligned by the mean electrostatic potential, HSE06's valence-band top lies 0.15 eV below r²SCAN+rVV10's, and its conduction-band bottom 0.09 eV above r²SCAN+rVV10's, whose gap is 0.52 eV with the supercell's settings. Unless it is said below, a deep level stays put while those edges move, so its depth changes by that edge's shift.", "The defect's levels aren't settled, since at a charge of +1, 0, −1, −2 and −3 a rearrangement reached the far half of the cell. Started from the same rearrangement, the perfect supercell gains nothing that matters in PBEsol, so the rearrangement is the defect's own, and reaches too far for this cell.", "The study goes on without counting those runs of the defect, so none of the numbers below is settled. That leaves no calculated state at a charge of 0, −1, −2 and −3, though one there may be stable. It may lie far lower, so any formation energy below may be far too high, and any charge beyond those that were calculated is a guess. As the Fermi level rises through the gap, the defect's charge goes from +3 to +1, then 0. (+3/+1) lies 0.55 eV above the valence-band top and 0.21 eV below the conduction-band bottom. It takes more than one electron at once (negative U), and there the charge +2 lies 0.20 eV higher by a hydrogen-like estimate. (+1/0) isn't settled: at a charge of 0, a state that holds its electron may be missing. It isn't known whether the defect can turn negative.", "These further numbers aren't settled. States at a charge of +1, 0, −1, −2 and −3 aren't counted, since a rearrangement reached the far half of the cell. If they are counted, then by r²SCAN+rVV10's own states, at +3, +2, +1, 0, −1, −2 and −3, (+3/+1) lies 0.33 eV above the valence-band top, (+1/0) lies 0.33 eV above the valence-band top, (0/−1) lies 0.37 eV below the conduction-band bottom, (−1/−3) lies 0.24 eV below the conduction-band bottom and the uncounted state at a charge of −2 misses being stable by 0.12 eV. In PBEsol the perfect supercell rearranges too, and falls by 0.13 eV, so a rearranged cell's energy may include a gain that isn't the defect's. The formation energy in mid-gap is then 2.35 eV, under the conditions of growth that favour the defect most.", "The chemical potentials rest on energies at 0 K in r²SCAN+rVV10, by our DFT code, of the elements, the host and any competing phases, each relaxed within its symmetry and searched for lower magnetic states in small cells. Those phases were picked from lists of known and predicted crystals by earlier calculations and learned potentials' estimates, so one may have been missed. Unmeasured cells that seem to be only the host with a little of the guest weren't counted."], "on HSE06": ["The defect's levels aren't settled, since at a charge of +1, 0, −1, −2 and −3 a rearrangement reached the far half of the cell. Started from the same rearrangement, the perfect supercell gains nothing that matters in PBEsol, so the rearrangement is the defect's own, and reaches too far for this cell. The study goes on without counting those runs of the defect, so none of the numbers below is settled. That leaves no calculated state at a charge of 0, −1, −2 and −3, though one there may be stable. It may lie far lower, so any formation energy below may be far too high, and any charge beyond those that were calculated is a guess.", "Our DFT code then relaxed the perfect cell and eight of the defect's structures in HSE06, on the same lattice but without dispersion forces. The perfect cell's atoms moved by up to 0.03 Å, which gained 0.08 eV, and the defect's structures were given the same moves beforehand. The valence-band top and the gap of 0.73 eV are HSE06's by our DFT code for the crystal's own cell, whose atoms were relaxed likewise, but on a k-mesh and with its symmetry kept. That narrowed the gap by 0.03 eV.", "At each structure's end our DFT code searched for a lower electronic state, with the net spin free. The atoms were held in that search, so it can miss a state that is lower only once they have moved. For the states that count it found none more than 0.03 eV lower.", "At a charge of +1 the defect was also relaxed from the structure and spin that it has in DD-RSH-CAM, which didn't finish soundly.", "As the Fermi level rises through the gap, the defect's charge goes from +3 to +1, then 0. (+3/+1) lies 0.60 eV above the valence-band top and 0.13 eV below the conduction-band bottom. It takes more than one electron at once (negative U), and there the charge +2 lies 0.13 eV higher by a hydrogen-like estimate. (+1/0) isn't settled: at a charge of 0, a state that holds its electron may be missing. It isn't known whether the defect can turn negative.", "Counting from the valence-band top, the study from r²SCAN+rVV10's energies, in HSE06's gap of 0.76 eV on r²SCAN's structure, has (+3/+1) at 0.55 eV; (+1/0) not settled.", "The defect's own relaxation in HSE06 gained 0.07 eV at +3 and 0.08 eV at +1.", "These further numbers aren't settled. States at a charge of +1, 0, −1, −2 and −3 aren't counted, since a rearrangement reached the far half of the cell before the hybrid's own relaxation. If they are counted, then by HSE06's own states, at +3, +1, 0, −1, −2 and −3, (+3/+1) lies 0.34 eV above the valence-band top, (+1/−1) lies 0.26 eV below the conduction-band bottom, (−1/−2) lies 0.22 eV below the conduction-band bottom, (−2/−3) lies 0.16 eV below the conduction-band bottom, the metastable (+1/0) lies 0.13 eV below the conduction-band bottom and the uncounted state at a charge of 0 misses being stable by 0.12 eV. In PBEsol the perfect supercell rearranges too, and falls by 0.13 eV, so a rearranged cell's energy may include a gain that isn't the defect's."], "on DD-RSH-CAM": ["The defect's levels aren't settled, since at a charge of +1, 0, −1, −2 and −3 a rearrangement reached the far half of the cell. Started from the same rearrangement, the perfect supercell gains nothing that matters in PBEsol, so the rearrangement is the defect's own, and reaches too far for this cell. The study goes on without counting those runs of the defect, so none of the numbers below is settled. That leaves no calculated state at a charge of 0, −1, −2 and −3, though one there may be stable. It may lie far lower, so any formation energy below may be far too high, and any charge beyond those that were calculated is a guess.", "Our DFT code then relaxed the perfect cell and eight of the defect's structures in DD-RSH-CAM, on the same lattice but without dispersion forces. The perfect cell's atoms moved by up to 0.02 Å, which gained 0.02 eV, and the defect's structures were given the same moves beforehand. The valence-band top and the gap of 0.60 eV are DD-RSH-CAM's by our DFT code for the crystal's own cell, whose atoms were relaxed likewise, but on a k-mesh and with its symmetry kept. That hardly changed the gap. DD-RSH-CAM's share of exact exchange falls from 100% at short range to 3% at long range, which is the inverse of the crystal's electronic permittivity, and is half way between at 0.4 Å.", "At each structure's end our DFT code searched for a lower electronic state, with the net spin free. The atoms were held in that search, so it can miss a state that is lower only once they have moved. For the states that count it found none more than 0.03 eV lower.", "At a charge of +1 the defect was also relaxed from the structure and spin that it has in HSE06, which gave no clearly lower state that it holds tightly.", "As the Fermi level rises through the gap, the defect's charge goes from +3 to +1, then 0. (+3/+1) lies 0.47 eV above the valence-band top and 0.14 eV below the conduction-band bottom. It takes more than one electron at once (negative U), and there the charge +2 lies 0.13 eV higher by a hydrogen-like estimate. (+1/0) isn't settled: at a charge of 0, a state that holds its electron may be missing. It isn't known whether the defect can turn negative.", "Counting from the valence-band top, the study from r²SCAN+rVV10's energies, in HSE06's gap of 0.8 eV, has (+3/+1) at 0.55 eV; (+1/0) not settled. That puts (+3/+1) 0.21 eV below HSE06's conduction-band bottom.", "The defect's own relaxation in DD-RSH-CAM gained 0.04 eV at +3 and 0.04 eV at +1.", "These further numbers aren't settled. States at a charge of +1, 0, −1, −2 and −3 aren't counted, since a rearrangement reached the far half of the cell before the hybrid's own relaxation. If they are counted, then by DD-RSH-CAM's own states, at +3, +1, 0, −1, −2 and −3, (+3/+1) lies 0.23 eV above the valence-band top, (+1/−1) lies 0.28 eV above the valence-band top, the metastable (+1/0) lies 0.29 eV above the valence-band top, (−1/−3) lies 0.13 eV below the conduction-band bottom, the uncounted state at a charge of 0 misses being stable by 0.01 eV and the uncounted state at a charge of −2 misses being stable by 0.20 eV. In PBEsol the perfect supercell rearranges too, and falls by 0.13 eV, so a rearranged cell's energy may include a gain that isn't the defect's."]}, "run_times": ["HSE06 single point, with a search for lower states, in our DFT code (50 atoms): 271 s on 8 vCPUs (AMD EPYC).", "HSE06 relaxation, with a search for lower states, in our DFT code, 10 runs (50 atoms): 207 to 1,684 s each on 8 vCPUs (AMD EPYC, Intel Xeon).", "HSE06 band edges of the host in our DFT code (10 atoms): 23 s on 16 vCPUs (AMD EPYC).", "HSE06 relaxation of the host's own cell in our DFT code (10 atoms): 131 s on 8 vCPUs (Intel Xeon).", "HSE06 band edges of the host in our DFT code (10 atoms): 117 s on 8 vCPUs (Intel Xeon).", "DD-RSH-CAM single point, with a search for lower states, in our DFT code (50 atoms): 339 s on 8 vCPUs (Intel Xeon).", "DD-RSH-CAM relaxation, with a search for lower states, in our DFT code, 9 runs (50 atoms): 301 to 1,098 s each on 8 vCPUs (AMD EPYC, Intel Xeon).", "DD-RSH-CAM band edges of the host in our DFT code (10 atoms): 25 s on 16 vCPUs (AMD EPYC).", "DD-RSH-CAM relaxation of the host's own cell in our DFT code (10 atoms): 118 s on 8 vCPUs (Intel Xeon).", "DD-RSH-CAM band edges of the host in our DFT code (10 atoms): 53 s on 8 vCPUs (AMD EPYC)."]}